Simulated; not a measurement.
{"formula": "CuMgO2", "space_group": "I4_1/amd", "property": "relaxed structure and formation energy", "method": {"name": "r²SCAN", "program": "dft", "known_error": "On oxides and halides in our tests, it missed measured formation enthalpies by 0.07 eV per atom and volumes by 1% on average. Its competing phases and elements may have used any of our builds. Put on one zero, their energies agreed within 0.13 meV per atom in nine of ten, but about one magnetic run in fifty ended in another state."}, "notes": ["A learned potential took the relaxation's first steps, and DFT finished it. No distortion of lower symmetry was looked for, except any that an order of spins or orbitals brings, so the crystal may be unstable against one.", "The hull is built from a list of measured and predicted phases of these elements, in the same method. Most of those were relaxed by a learned potential and then loosely by DFT, which in a few left the potential's cell as it was.", "In our tests the cohesive energies of 22 transition metals missed by 0.4 eV per atom on average, and a compound carries its elements' errors in proportion.", "The formation energy is relative to fcc Cu, hcp Mg and O₂ molecules.", "r²SCAN can choose the wrong magnetic order, or give one to a crystal that really has none."], "caution": "Some of these results are doubtful; see the notes after them.", "values": {"formation_energy_eV_per_atom": -1.816, "energy_above_hull_meV_per_atom": 56, "cohesive_energy_eV_per_atom": 4.64, "band_gap_eV": 1.37, "gap_is_direct": false, "least_direct_gap_eV": 1.69, "density_g_per_cm3": 5.12, "volume_Å3_per_atom": 9.71, "magnetic_order": "antiferromagnetic", "kind_of_order_is_decided_in_this_method": true, "net_moment_μB_per_formula_unit": 0.0, "dimensions_of_bonding": 3, "is_polar": false, "nearest_neighbours_Å": {"Cu–O": 1.97, "Mg–O": 2.08}, "neighbours": {"Cu": "6 O (4 at 1.97 and 2 at 2.70 Å) [CuO₄ square, angles 86 to 94°]", "Mg": "6 O (4 at 2.08 and 2 at 2.13 Å) [MgO₆ octahedron, angles 83 to 97°]", "O": "3 Cu (2 at 1.97 and 1 at 2.70 Å) and 3 Mg (2 at 2.08 and 1 at 2.13 Å)"}, "shortest_distances_of_other_pairs_Å": {"Cu–Cu": 2.84, "Cu–Mg": 2.84, "Mg–Mg": 2.84}, "lowest_mixture_of_other_formulas": [{"formula": "CuO", "space_group": "C2/c", "share_of_atoms": 0.5, "formation_energy_eV_per_atom": -0.771, "structure_is_from": "the Materials Project"}, {"formula": "MgO", "space_group": "Fm-3m", "share_of_atoms": 0.5, "formation_energy_eV_per_atom": -2.973, "structure_is_from": "the Materials Project"}], "energy_above_that_mixture_meV_per_atom": 56}, "structure": {"origin_choice": 2, "cell": {"a": 5.673, "c": 9.656}, "sites": [["Cu", "8c", 0, 0, 0], ["Mg", "8d", 0, 0, 0.5], ["O", "16h", 0, 0.0132, 0.7201]], "relaxed_in": "r²SCAN", "before_relaxation": {"source": "a calculated one from the Alexandria database", "space_group": "I4_1/amd", "origin_choice": 2, "cell": {"a": 5.724, "c": 9.892}, "sites": [["Cu", "8c", 0, 0, 0], ["Mg", "8d", 0, 0, 0.5], ["O", "16h", 0, 0.0136, 0.7163]]}}, "notes_on_the_results": {"notes": ["Through its 6 O, Cu shares edges with 6 Cu and 6 Mg, and corners with 6 Mg. Through its 6 O, Mg shares edges with 6 Cu and 6 Mg, and corners with 6 Cu.", "Another structure of this formula, one from the Materials Project in space group Cmme, lies 18 meV per atom below the crystal. That structure has a formation energy of −1.834 eV per atom and 9.4 Å³ per atom, and is listed with 8 atoms in its primitive cell. On its own mesh of k-points, that structure's gap is 0.7 eV in r²SCAN (a full calculation may find another magnetic order, and a gap that differs by about 1 eV).", "The band gap is indirect, from Γ to the zone-boundary point k = (0.5, 0.5, 0.5). The least direct gap lies at a point near k = (0.37, 0.03, 0.06). Here k is in the reciprocal axes of the conventional cell.", "Without a U, the gap in r²SCAN of a compound with moments on an open d shell can be several times too narrow."]}, "run_times": {"relaxation_and_ground_state": ["The learned potential PET-MAD, first guess at the structure, which DFT may not use (16 atoms): 12 s on 4 vCPUs (Intel Xeon).", "r²SCAN single point, 12 runs: from 6 s (16 atoms, 75 k-points, light settings) to 28 s (32 atoms, 32 k-points, spin-polarised, light settings) on 4 vCPUs (AMD EPYC), summing to 2.9 min.", "r²SCAN single point (16 atoms, 245 k-points, spin-polarised): 9 s on 16 vCPUs (AMD EPYC).", "r²SCAN relaxation (16 atoms, 75 k-points, spin-polarised, 5 steps): 8 s on 16 vCPUs (AMD EPYC).", "r²SCAN single point with band energies, 2 runs (16 atoms, 245 k-points, spin-polarised): 9 s (bands at 23 k-points) and 13 s (bands at 77 k-points) on 16 vCPUs (AMD EPYC).", "Together these used 23 vCPU-minutes."]}}